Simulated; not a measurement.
{"formula": "La3Ga2CrO9", "space_group": "P-3m1", "property": "magnetic ordering temperature, exchange couplings and magnons", "method": {"name": "r²SCAN+U (U = 1 eV on Cr) fit to collinear orders' energies, with a classical Monte Carlo", "program": "The DFT code and UppASD 6.0.2", "known_error": "On oxides and fluorides with a U it was mostly too low, and came within a quarter of the measured ordering temperature for 7 of 9 in our first test but only 1 of 11 in a second, where it gave 0.1 to 2 times the measured one, and it was far too high for a ferromagnetic iodide."}, "notes": ["These values belong to the calculated collinear order, which may well not be the real one, and another order would have others.", "The couplings are from the energies of collinear orders, with the relaxed crystal held. 6 runs were made, in cells of up to 30 atoms. The k-meshes have 32 to 36 points.", "They are fitted to E = −Σ J e·e over pairs of unit vectors, so a positive J favours parallel spins. There are 3 couplings, out to 8.7 Å, which take in those of longer bonds. They have as many terms as there are energies, so nothing tests the fit.", "The model leaves out anisotropy, which can hold a collinear order against a small gain.", "The Curie–Weiss temperature is much rougher than an ordering temperature, and can have the wrong sign where couplings compete.", "A coupling's neighbours are the number of such pairs that an atom of its first site has, on average.", "With the same couplings, quantum spins S would have mean-field and Curie–Weiss temperatures (S + 1)/S times as large as these classical ones.", "With a U the couplings and magnons may still be too strong. Classical spins order too low, which can hide that in the temperature.", "The remaining notes are on the crystal's structure and ground state.", "In our tests on oxides, the gap in r²SCAN with a U missed measured ones by 0.5 eV on average, and was about as often too wide as too narrow.", "r²SCAN+U can choose the wrong magnetic order, or give one to a crystal that really has none."], "caution": "Some of these results are doubtful; see the notes after them.", "structure": {"cell": {"a": 5.485, "c": 6.718}, "sites": [["La", "1a", 0, 0, 0], ["La", "2d", "1/3", "2/3", 0.3347], ["Ga", "2d", "1/3", "2/3", 0.8342], ["Cr", "1b", 0, 0, 0.5], ["O", "3e", 0.5, 0, 0], ["O", "6i", 0.1671, 0.8329, 0.6671]], "relaxed_in": "r²SCAN+U (U = 1 eV on Cr)", "starting_structure": "a calculated one from the Alexandria database"}, "values": {"neel_temperature_K": null, "mean_field_temperature_K": null, "curie_weiss_temperature_K": -26, "model_keeps_the_order": false, "magnon_bandwidth_meV": null, "mean_spins_with_what_they_induce_μB": {"Cr": 3.0}, "chief_couplings": [{"pair": "Cr–Cr", "distance_Å": 5.49, "neighbours": 6, "spins": "67% opposed", "J_meV": -1.09}, {"pair": "Cr–Cr", "distance_Å": 6.72, "neighbours": 2, "spins": "parallel", "J_meV": -0.01}, {"pair": "Cr–Cr", "distance_Å": 8.67, "neighbours": 12, "spins": "67% opposed", "J_meV": -0.01}]}, "ground_state": {"method": "r²SCAN+U", "program": "dft", "energy_above_hull_meV_per_atom": 42, "magnetic_order": "antiferromagnetic"}, "notes_on_the_results": {"notes": ["All of one atom's couplings add up to: Cr +2.18 meV. In such a sum each counts as positive where it favours this order. In the model, parallel spins lie 4.4 meV per spin above this order, with the structure held.", "Cooled in UppASD, the model ends in a spiral or canted state, 0.55 meV per spin below this order. That gain is 33.5% of the cooled state's energy. In that state the Cr–Cr pairs at 5.49 Å that are parallel in this order have a mean cosine of −0.50, and the Cr–Cr pairs at 5.49 Å that are opposed in this order have a mean cosine of −0.50.", "In a classical Monte Carlo (UppASD) the cooled state orders at 4.3 K, against 13 K in mean field. Since that state isn't the collinear order that was calculated, neither of its temperatures is given as a value. In one direction its order has next to no stiffness, since its layers or chains are hardly coupled or since couplings cancel, and a lone layer or chain of such spins never quite orders. So the Monte Carlo's figure is only an estimate: the temperature at which the order spreads across the finite sample that was simulated, or across one of its layers. Whether and where the real crystal orders would depend on its anisotropy and on quantum fluctuations, which are left out."]}, "run_times": {"this_property": ["r²SCAN+U single point, 4 runs (30 atoms, spin-polarised): from 9 s to 11 s (both of those: 36 k-points) on 16 vCPUs (AMD EPYC), summing to 42 s.", "r²SCAN+U single point, 2 runs (30 atoms, 36 k-points, spin-polarised): 23 s each on 4 vCPUs (AMD EPYC).", "UppASD, classical Heisenberg Monte Carlo temperature scan with the model's ground state (2 spins and 20 couplings per cell, supercells of some thousands of spins): 25 s on 16 vCPUs (Intel Xeon).", "Together these used 21 vCPU-minutes."]}}